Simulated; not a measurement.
{"formula": "CsBiS2", "space_group": "P2_1/c", "property": "Bader charges", "method": {"name": "r²SCAN+rVV10, with Bader's analysis of the density", "program": "our DFT code", "known_error": "In our tests on over 100 crystals, our DFT code's and VASP's mean charges of an element differed by 0.01 e in the median, and by about 0.3 e at most, in perchlorates, where our DFT code's match a calculation with all the electrons."}, "notes": ["Sites are numbered by element in the order of the structure's list, and are given only where an element's atoms differ by 0.05 e or more.", "A Bader charge is not an oxidation state: in a salt it's usually smaller, and in an alloy it also counts how the atoms share the space.", "Our own script averages the atoms' charges, and gives any maximum of the density on a bond between two like atoms of a non-metal or metalloid to those atoms.", "The values leave out spin–orbit coupling.", "The remaining notes are on the crystal's structure and ground state.", "Without spin–orbit coupling, the gap in r²SCAN+rVV10 of a compound of Pb, Bi or Po can be far wider than the real one, as it is in PbTe and Bi₂Te₃.", "With spin–orbit coupling a gap in r²SCAN+rVV10 is usually too narrow, so it needn't be nearer the real one than the gap without."], "values": {"mean_charges_e": {"Cs": 0.82, "Bi": 1.21, "S": -1.01}, "charges_of_unlike_sites_e": {"S1": -0.98, "S2": -1.04}, "mean_basin_volumes_Å3": {"Cs": 37.8, "Bi": 26.8, "S": 34.0}}, "structure": {"cell": {"a": 7.756, "b": 9.572, "c": 7.315, "beta": 101.67}, "sites": [["Cs", "4e", 0.1327, 0.0668, 0.285], ["Bi", "4e", 0.4174, 0.6657, 0.3543], ["S", "4e", 0.1903, 0.7477, 0.5376], ["S", "4e", 0.3228, 0.0888, 0.8024]], "relaxed_in": "r²SCAN+rVV10", "starting_structure": "a calculated one from the Materials Project"}, "ground_state": {"method": "r²SCAN+rVV10", "program": "our DFT code", "energy_above_hull_meV_per_atom": 30, "magnetic_order": "none"}, "notes_on_the_results": {"notes": ["The remaining notes are on the crystal's structure and ground state.", "The crystal lies 30 meV per atom above another structure of this formula, one built by analogy with a form of RbBiS₂, in space group R-3m."]}, "run_times": {"this_property": ["Our DFT code, r²SCAN+rVV10 single point with Bader charges (16 atoms, 72 k-points): 18 s on 16 vCPUs (AMD EPYC)."]}}